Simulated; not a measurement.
{"formula": "SrIn3Ga", "space_group": "I4mm", "property": "optical response and colour of a metal", "method": {"name": "r²SCAN", "program": "dft", "known_error": "In our tests on 21 metals, its reflectance near 633 nm missed the measured one by 4 percentage points in the median, but by 19 to 28 in copper, TiN and AuAl₂, and in an earlier test by 38 in VN."}, "notes": ["The spectrum is that of independent particles, without local fields or spin–orbit coupling. The free electrons' damping isn't calculated, but taken as 0.1 eV. The transitions between bands are smeared by 0.1 eV, and their lifetimes, which would smooth peaks and dips, are left out.", "A reflectance is a flat surface's at normal incidence, and the colour is that of its mirror reflection in daylight. They and ε are means over polarisations. The film is free-standing and has that mean ε, and the sunlight is AM1.5G. The sphere is far smaller than the wavelength, and a value for a range is a mean over photon energy.", "The lowest plasmon is taken as the first energy at which ε₁ rises through zero with an ε₂ under 2, or under 5 if that zero is sharp. The strongest peak of energy loss can lie far higher. Over 8 eV ε₁ often grazes zero, so the plasmon can be many eV wide, and another zero could have counted. Its energy hasn't been tested against measurement."], "structure": {"cell": {"a": 4.801, "c": 11.68}, "sites": [["Sr", "2a", 0, 0, 0], ["In", "2a", 0, 0, 0.3883], ["In", "4b", 0, 0.5, 0.2411], ["Ga", "2a", 0, 0, 0.614]], "relaxed_in": "r²SCAN", "starting_structure": "a calculated one from the Alexandria database"}, "values": {"unscreened_plasma_energy_of_free_electrons_eV": 4.3, "least_unscreened_plasma_energy_over_polarisations_eV": 2.82, "polarisation_of_plasmon_and_onset": "across c", "lowest_plasmon_eV": 11.32, "interband_onset_eV": null, "reflectance_percent": {"450 nm": 65, "550 nm": 62, "633 nm": 60, "650 nm": 60}, "permittivity_at_633_nm": {"ε1": -0.66, "ε2": 29}, "interband_ε2": {"0.5 eV": 58, "0.75 eV": 21, "1 eV": 18, "1.25 eV": 25, "1.5 eV": 33, "2 eV": 28, "3 eV": 16, "5 eV": 3.9}, "plasmonic_quality_−ε1/ε2_at_633_nm": 0.02, "colour_CIELAB": {"L*": 83, "a*": -1, "b*": -3, "C*": 4}, "sunlight_absorbed_by_an_opaque_piece_percent": 36, "daylight_through_a_10_nm_film_percent": 14, "width_of_hyperbolic_range_eV": 0.13, "absorption_of_a_small_sphere_in_water_um2_per_um3": {"400 to 700 nm": 10, "700 to 1350 nm": 4.5}, "mean_interband_ε2_from_800_to_2500_nm": 26}, "ground_state": {"method": "r²SCAN", "program": "dft", "energy_above_hull_meV_per_atom": 8, "magnetic_order": "none"}, "notes_on_the_results": {"notes": ["The free electrons' plasma energy is 4.30 eV (4.9 across c and 2.8 along c). The plasmon is given for light polarised across c, where the crystal conducts best. That polarisation's ε₁ first rises through zero at 1.30 eV, but with an ε₂ of 20 that is too damped to count as a plasmon. The lowest zero that is sharp, or has little loss, is the plasmon at 11.32 eV.", "Up to 8 eV, the mean ε₂ of the transitions between bands has a local peak of 34 at 1.6 eV. For light polarised across c, the ε₂ of the transitions between bands is already over 1 at 0.3 eV, the lowest energy that is looked at, so no onset is given. A clear window, in which it stays under 1 just above the plasmon, is looked for only where the plasmon lies under 5 eV.", "At 633 nm, by axis, ε is −2.4 + 26i across c and 2.8 + 34i along c.", "The absorption of a small sphere of it in water has no strong, clear peak between 0.5 and 5 eV, but rises to 110 μm² per μm³ by 5 eV. The sphere's plasmon needs ε₁ near −3.5 and a small ε₂.", "From 0.82 eV to 0.95 eV the crystal is hyperbolic: ε₁ is negative for one polarisation and positive for another, and in both larger in size than ε₂. The loss matters least at 0.86 eV, where ε is −33 + 25i across c and 19 + 15i along c. Its lower end is set by the positive ε₁, and just beyond it ε is 15 + 16i along c. Its upper end is set by the negative ε₁, and just beyond it ε is −23 + 23i across c."]}, "run_times": {"this_property": ["r²SCAN single point with independent-particle optics (5 atoms, 512 k-points, 75 bands, k·p interpolation between the k-points): 58 s on 4 vCPUs (AMD EPYC)."]}}